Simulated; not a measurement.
{"formula": "NbZnAl2", "space_group": "P4/mmm", "property": "plasma frequency and Fermi velocity", "method": {"name": "r²SCAN", "program": "The DFT code and BoltzTraP2 26.3.1", "known_error": "In our tests on 28 metals, its plasma frequencies missed the measured ones by 13% in the median and were mostly too high, most of all in the magnets Fe and FeSn, at 1.7 and 2.6 times the measured."}, "notes": ["BoltzTraP2 interpolated the bands from 308 irreducible k-points. The sums over the Fermi surface are at 300 K, without spin–orbit coupling. The plasma frequency is Drude's, unscreened. All electrons are taken to have one mean free path λ, which isn't calculated. Correlations that make electrons heavier are left out."], "values": {"plasma_frequency_eV": 5.76, "rms_fermi_velocity_1e5_m_per_s": 7.36, "resistivity_times_mean_free_path_1e-16_ohm_m2": 11.6, "lowest_plasma_frequency_eV": 5.6, "highest_plasma_frequency_eV": 6.08, "resistivity_times_mean_free_path_along_best_axis_1e-16_ohm_m2": 11.5, "resistivity_times_mean_free_path_along_worst_axis_1e-16_ohm_m2": 11.6}, "structure": {"cell": {"a": 3.981, "c": 3.863}, "sites": [["Nb", "1a", 0, 0, 0], ["Zn", "1c", 0.5, 0.5, 0], ["Al", "2e", 0, 0.5, 0.5]], "relaxed_in": "r²SCAN", "starting_structure": "a calculated one, made by putting other elements into a structure from the Materials Project or the Crystallography Open Database and relaxing it with the learned potential PET-OMat"}, "ground_state": {"method": "r²SCAN", "program": "dft", "energy_above_hull_meV_per_atom": 69, "magnetic_order": "none"}, "notes_on_the_results": {"notes": ["The plasma frequency is 5.60 eV in the ab plane and 6.08 along c, with a root mean square of 5.76. On their own k-mesh, these sums have 0.36 states per eV and atom at the Fermi level.", "The resistivity times λ is 11.6 × 10⁻¹⁶ Ω m² in the ab plane and 11.5 along c, with a harmonic mean of 11.6."]}, "run_times": {"this_property": ["r²SCAN single point with band energies, 3 runs (4 atoms, 686 k-points): from 6 s (bands at 125 k-points) to 10 s (bands at 320 k-points) on 4 vCPUs (AMD EPYC), summing to 23 s.", "BoltzTraP2, band interpolation and Boltzmann transport, 2 runs (4 atoms, 4 bands): 8 s (125 irreducible k-points) and 10 s (308 irreducible k-points) on 4 vCPUs (AMD EPYC).", "Together these used 2.7 vCPU-minutes."]}}